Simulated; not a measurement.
{"formula": "Mg2SnVO6", "space_group": "P1", "property": "Mössbauer parameters", "of": {"nucleus": "119Sn"}, "method": {"name": "r²SCAN", "program": "dft", "known_error": "In our tests its isomer shifts missed 27 measured ones by 0.12 mm/s on average, and its splittings were typically a quarter off, and too large for tin(II)."}, "notes": ["The parameters are for atoms at rest. Velocities are for the γ ray of 23.87 keV. They are calculated without the U, on the structure and in the magnetic order that r²SCAN+U gave. The splitting has the sign of eQVzz, for the excited level's tabulated quadrupole moment Q of −132 mb (Stone, IAEA, INDC(NDS)-0833, 2021).", "The hyperfine field rests on the calculated magnetic order, leaves out its orbital and dipolar parts, and isn't given as a value. At Sb in Pd₂MnSb it was 15% too large (Phys. Rev. C 13, OSTI 7362589).", "The isomer shift is against CaSnO₃ or SnO₂, from the density at the nucleus by a straight line that is fitted to the measured shifts of 27 sites. How well it ranks similar crystals hasn't been tested.", "Spin–orbit coupling is left out, which can move the gradients at and beside Sn. In our tests it moved some heavy elements' by next to nothing, and Bi's in Bi₂Se₃ by over half.", "The gradients are those of the magnetic state, whose order, uneven filling of the orbitals or slight distortion can give a site a gradient or an asymmetry that the structure's symmetry forbids.", "The remaining notes are on the crystal's structure and ground state.", "r²SCAN+U can choose the wrong magnetic order, or give one to a crystal that really has none.", "A U can give moments to a compound with one d electron that really has none, as it does the metal SrVO₃, and VO₂, whose ions really pair."], "caution": "The crystal's structure or ground state is in some doubt; see the notes after the results.", "values": {"sites": {"Sn": {"isomer_shift_mm_per_s": 0.22, "quadrupole_splitting_mm_per_s": -0.61, "Vzz_1e21_V_per_m2": 7.33, "asymmetry": 0.25, "Vzz_axis": "at 82° to its shortest bond (to O)", "contact_hyperfine_field_T": null}}}, "structure": {"cell": {"a": 5.107, "b": 5.133, "c": 5.451, "alpha": 62.19, "beta": 62.4, "gamma": 60.71}, "sites": [["Mg", "1a", 0, 0, 0], ["Mg", "1a", 0.4945, 0.5075, 0.5037], ["Sn", "1a", 0.791, 0.7901, 0.6346], ["V", "1a", 0.2914, 0.2998, 0.1275], ["O", "1a", 0.088, 0.4002, 0.8375], ["O", "1a", 0.1776, 0.9257, 0.3249], ["O", "1a", 0.3938, 0.6885, 0.8293], ["O", "1a", 0.5479, 0.2015, 0.32], ["O", "1a", 0.6745, 0.0974, 0.8292], ["O", "1a", 0.9088, 0.5825, 0.3209]], "relaxed_in": "r²SCAN+U (U = 1 eV on V)", "starting_structure": "a calculated one from the Alexandria database"}, "ground_state": {"method": "r²SCAN+U", "program": "dft", "energy_above_hull_meV_per_atom": 52, "magnetic_order": "ferromagnetic"}, "notes_on_the_results": {"notes": ["At Sn the calculation gives a contact hyperfine field of +19.2 T, counted as positive along the crystal's net spin moment.", "By Löwdin's projections, Sn's valence shell holds 0.85 s and 1.55 p electrons, of which the p orbital along the axis of Vzz holds 0.51 electrons, and the two across it 0.52 each on average. These counts move charge from anions to cations, so they compare only between sites with like neighbours, and to about 0.03 electron. In our tests an imbalance of under 0.2 electron followed the gradient poorly. In a few test crystals an s electron was worth about +3.6 mm/s of shift, and a p electron −0.4.", "The remaining notes are on the crystal's structure and ground state.", "The electrons with a U may settle in several states, and this is the lowest that a search found in this cell."]}, "run_times": {"this_property": ["r²SCAN single point (10 atoms, 108 k-points, spin-polarised): 44 s on 4 vCPUs (AMD EPYC).", "r²SCAN single point, 2 runs (10 atoms, 392 k-points, spin-polarised): 44 to 50 s each on 16 vCPUs (AMD EPYC).", "r²SCAN single point with electric field gradients (10 atoms, 392 k-points, spin-polarised): 33 s on 16 vCPUs (AMD EPYC).", "Together these used 37 vCPU-minutes."]}}